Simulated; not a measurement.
{"formula": "Ca2LaGe4", "space_group": "Immm", "property": "relaxed structure and formation energy", "method": {"name": "r²SCAN", "program": "dft", "known_error": "On alloys and other crystals with few anions or none in our tests, it missed measured formation enthalpies by 0.05 eV per atom and volumes by 1.5% on average. Its competing phases and elements may have used any of our builds. Put on one zero, their energies agreed within 0.13 meV per atom in nine of ten, but about one magnetic run in fifty ended in another state."}, "notes": ["A learned potential took the relaxation's first steps, and DFT finished it. No distortion of lower symmetry was looked for, except any that an order of spins or orbitals brings, so the crystal may be unstable against one.", "The hull is built from a list of measured and predicted phases of these elements, in the same method. Most of those were relaxed by a learned potential and then loosely by DFT, which in a few left the potential's cell as it was.", "The states at the Fermi level are averaged over about 0.1 eV.", "A label such as Ge1 counts that element's sites, in the structure's order.", "The formation energy is relative to fcc Ca, double hcp La and diamond Ge.", "Our list of phases has no other structure of this formula, so none was compared."], "structure": {"cell": {"a": 4.041, "b": 4.512, "c": 18.556}, "sites": [["Ca", "4i", 0, 0, 0.1825], ["La", "2b", 0, 0.5, 0.5], ["Ge", "4i", 0, 0, 0.3481], ["Ge", "4j", 0.5, 0, 0.4307]], "relaxed_in": "r²SCAN", "before_relaxation": {"source": "a calculated one from the Alexandria database", "space_group": "Immm", "cell": {"a": 4.087, "b": 4.5, "c": 18.684}, "sites": [["Ca", "4i", 0, 0, 0.1828], ["La", "2b", 0, 0.5, 0.5], ["Ge", "4i", 0, 0, 0.3484], ["Ge", "4j", 0.5, 0, 0.4313]]}}, "values": {"formation_energy_eV_per_atom": -0.73, "energy_above_hull_meV_per_atom": 36, "cohesive_energy_eV_per_atom": 4.1, "band_gap_eV": 0.0, "states_at_fermi_level_per_eV_per_atom": 0.44, "unenhanced_sommerfeld_coefficient_mJ_per_K2_per_mol_of_atoms": 1.04, "density_g_per_cm3": 5.0, "volume_Å3_per_atom": 24.17, "magnetic_order": "none", "dimensions_of_bonding": 3, "is_polar": false, "nearest_neighbours_Å": {"Ge–Ge": 2.54, "Ca–Ge": 3.07, "La–Ge": 3.29}, "neighbours": {"Ca": "7 Ge (1 at 3.07 and 6 at 3.08 Å), 6 Ca (4 at 3.93 and 2 at 4.04 Å) and 2 La at 3.94 Å", "La": "12 Ge (8 at 3.29 and 4 at 3.61 Å) and 4 Ca at 3.94 Å", "Ge1": "2 Ge at 2.54 Å (106° apart), 5 Ca (1 at 3.07 and 4 at 3.08 Å) and 2 La at 3.61 Å", "Ge2": "3 Ge (2 at 2.54 and 1 at 2.57 Å), 2 Ca at 3.08 Å and 4 La at 3.29 Å"}, "lowest_mixture_of_other_formulas": [{"formula": "CaGe", "space_group": "Cmcm", "share_of_atoms": 0.476, "formation_energy_eV_per_atom": -0.757, "structure_is_from": "the Materials Project"}, {"formula": "La3Ge5", "space_group": "Fdd2", "share_of_atoms": 0.381, "formation_energy_eV_per_atom": -0.855, "structure_is_from": "the Materials Project"}, {"formula": "CaGe2", "space_group": "R-3m", "share_of_atoms": 0.143, "formation_energy_eV_per_atom": -0.56, "structure_is_from": "the Materials Project"}], "energy_above_that_mixture_meV_per_atom": 36}, "notes_on_the_results": {"notes": ["The relaxed crystal is itself among the listed phases, one from Alexandria.", "No moments survive from a start with parallel spins."]}, "run_times": {"relaxation_and_ground_state": ["The learned potential PET-MAD, first guess at the structure, which DFT may not use (7 atoms): 11 s on 4 vCPUs (Intel Xeon).", "r²SCAN single point, 4 runs (7 atoms): from 10 s (200 k-points, light settings) to 19 s (512 k-points) on 4 vCPUs (AMD EPYC), summing to 55 s.", "r²SCAN relaxation (7 atoms, 243 k-points, 6 steps): 11 s on 16 vCPUs (AMD EPYC).", "r²SCAN single point with band energies (7 atoms, 320 k-points, bands at 239 k-points): 21 s on 16 vCPUs (Intel Xeon).", "Together these used 13 vCPU-minutes."]}}